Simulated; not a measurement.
{"formula": "HfNbV4", "space_group": "F-43m", "property": "magnetic moments under pressure", "method": {"name": "r²SCAN, from cells of slightly less and more volume with the shape and atoms relaxed, at 0 K", "program": "dft", "known_error": "In our tests of r²SCAN on three strongly magnetic metals, the net moment's fall with pressure was within 12% of the measured one in two of them, but three times too small in YFe₂, and in 29 crystals whose d ln m/d ln V was 1 or more, another meta-GGA found no magnetic order in half, and typically differed by a factor of two in the rest."}, "notes": ["The values leave out spin–orbit coupling."], "caution": "The crystal's structure or ground state is in some doubt; see the notes after the results.", "values": {"log_moment_slope_with_log_volume": 6.78, "hydrostatic_bulk_modulus_GPa": 159}, "structure": {"cell": {"a": 7.208}, "sites": [["Hf", "4a", 0, 0, 0], ["Nb", "4c", 0.25, 0.25, 0.25], ["V", "16e", 0.6252, 0.6252, 0.6252]], "relaxed_in": "r²SCAN", "starting_structure": "a calculated one from the Alexandria database"}, "ground_state": {"method": "r²SCAN", "program": "dft", "energy_above_hull_meV_per_atom": 30, "magnetic_order": "ferromagnetic", "kind_of_order_is_decided_in_this_method": false}, "notes_on_the_results": {"notes": ["With 2% less and more volume (steps of 0.02 in ln V), and the shape and atoms relaxed, in the same magnetic order, the pressure changes by +3.34 and −3.00 GPa, which is a bulk modulus of 159 GPa.", "The integral of the spin density's size, which is 0.31 μB per atom, changes by −13.46% when squeezed and by +13.65% when stretched, so d ln m/d ln V is 6.78. The net moment changes by −0.228 and +0.192 μB per formula unit.", "The remaining notes are on the crystal's structure and ground state.", "The magnetic order is undecided, since the lowest states are too close to rank with confidence. DFT often gives a metal weak moments that the real one lacks, so this one's may not be real."]}, "run_times": {"this_property": ["r²SCAN relaxation in a fixed cell, 3 runs (6 atoms, 1,024 k-points, spin-polarised): from 9 s to 21 s (both of those: 1 step) on 16 vCPUs, summing to 42 s."]}}